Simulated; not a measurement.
{"formula": "RbAuH", "space_group": "Cmmm", "property": "Mössbauer parameters", "of": {"nucleus": "197Au"}, "method": {"name": "r²SCAN+rVV10", "program": "dft", "known_error": "Those of linear gold(I) were 11 to 38% too small, and those of square-planar gold(III) up to 1.9 mm/s off, most of all where the measured one is near zero."}, "notes": ["Spin–orbit coupling is left out, which can move the gradients at and beside Au. In our tests it moved some heavy elements' by next to nothing, and Bi's in Bi₂Se₃ by over half.", "The line was fitted to shifts from −1.47 to +2.45 mm/s, so one outside that range may be further off."], "caution": "The crystal's structure or ground state is in some doubt; see the notes after the results.", "structure": {"cell": {"a": 8.377, "b": 8.582, "c": 3.934}, "sites": [["Rb", "4i", 0, 0.2074, 0], ["Au", "4h", 0.3434, 0, 0.5], ["H", "4h", 0.1429, 0, 0.5]], "relaxed_in": "r²SCAN+rVV10", "starting_structure": "a calculated one from the Alexandria database"}, "values": {"sites": {"Au": {"isomer_shift_mm_per_s": null, "quadrupole_splitting_mm_per_s": -9.8, "Vzz_1e21_V_per_m2": -92.2, "asymmetry": 0.11, "Vzz_axis": "along a (towards a neighbouring H)"}}}, "ground_state": {"method": "r²SCAN+rVV10", "program": "dft", "energy_above_hull_meV_per_atom": 42, "magnetic_order": "none"}, "notes_on_the_results": {"notes": ["The parameters are for atoms at rest. Velocities are for the γ ray of 77.3 keV. The splitting has the sign of eQVzz, for the ground level's tabulated quadrupole moment Q of +547 mb (Stone, IAEA, INDC(NDS)-0833, 2021).", "At Au the isomer shift comes out as +5.67 mm/s.", "By Löwdin's projections in the DFT code, Au's d orbitals hold 9.79 electrons, and dxy + dx²−y² − (dxz + dyz)/2 − dz² is +0.17, with z along the axis of Vzz. These counts move charge from anions to cations, so they compare only between sites with like neighbours, and to about 0.03 electron. A positive imbalance makes Vzz more positive, but uneven p orbitals, which aren't counted, often outweigh it.", "The isomer shift is against a source in Pt, from the density at the nucleus by a straight line that is fitted to the measured shifts of 12 sites. It misses those by nearly a fifth of their range, so the shift isn't given as a value.", "The remaining notes are on the crystal's structure and ground state.", "The crystal's relaxation began in space group P2/m with 6 atoms in the primitive cell, and ended within 0.03 Å of the higher symmetry of space group Cmmm.", "In r²SCAN+rVV10, a gap as narrow as this crystal's is often half the real one, or less."]}, "run_times": {"this_property": ["r²SCAN+rVV10 single point with electric field gradients (6 atoms, 280 k-points): 22 s on 4 vCPUs (Intel Xeon).", "r²SCAN+rVV10 single point (6 atoms, 280 k-points): 19 s on 4 vCPUs (Intel Xeon).", "Together these used 2.7 vCPU-minutes."]}}